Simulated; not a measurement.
{"formula": "ZrIrPtCu", "space_group": "Pmmm", "property": "optical response and colour of a metal", "method": {"name": "r²SCAN", "program": "dft", "known_error": "In our tests on 21 metals, its reflectance near 633 nm missed the measured one by 4 percentage points in the median, but by 19 to 28 in copper, TiN and AuAl₂, and in an earlier test by 38 in VN."}, "notes": ["The spectrum is that of independent particles, without local fields or spin–orbit coupling. The free electrons' damping isn't calculated, but taken as 0.1 eV. The transitions between bands are smeared by 0.1 eV, and their lifetimes, which would smooth peaks and dips, are left out.", "A reflectance is a flat surface's at normal incidence, and the colour is that of its mirror reflection in daylight. They and ε are means over polarisations. The film is free-standing and has that mean ε, and the sunlight is AM1.5G. The sphere is far smaller than the wavelength, and a value for a range is a mean over photon energy.", "r²SCAN puts the filled d bands of Cu too high, so any transitions from them begin too low, in a true metal by some tenths of an eV.", "The lowest plasmon is taken as the first energy at which ε₁ rises through zero with an ε₂ under 2, or under 5 if that zero is sharp. The strongest peak of energy loss can lie far higher. Over 8 eV ε₁ often grazes zero, so the plasmon can be many eV wide, and another zero could have counted. Its energy hasn't been tested against measurement."], "values": {"unscreened_plasma_energy_of_free_electrons_eV": 3.32, "least_unscreened_plasma_energy_over_polarisations_eV": 3.22, "polarisation_of_plasmon_and_onset": "none, as they are those of the mean ε", "lowest_plasmon_eV": 13.69, "interband_onset_eV": null, "reflectance_percent": {"450 nm": 62, "550 nm": 61, "633 nm": 60, "650 nm": 60}, "permittivity_at_633_nm": {"ε1": 17, "ε2": 41}, "interband_ε2": {"0.5 eV": 11, "0.75 eV": 16, "1 eV": 17, "1.25 eV": 19, "1.5 eV": 31, "2 eV": 41, "3 eV": 29, "5 eV": 9.3}, "colour_CIELAB": {"L*": 82, "a*": 0, "b*": -1, "C*": 1}, "sunlight_absorbed_by_an_opaque_piece_percent": 42, "daylight_through_a_10_nm_film_percent": 10, "width_of_hyperbolic_range_eV": 0.0, "absorption_of_a_small_sphere_in_water_um2_per_um3": {"400 to 700 nm": 7.2, "700 to 1350 nm": 2.0}, "mean_interband_ε2_from_800_to_2500_nm": 19}, "structure": {"cell": {"a": 3.737, "b": 3.974, "c": 4.122}, "sites": [["Zr", "1a", 0, 0, 0], ["Ir", "1f", 0.5, 0.5, 0], ["Pt", "1d", 0.5, 0, 0.5], ["Cu", "1g", 0, 0.5, 0.5]], "relaxed_in": "r²SCAN", "starting_structure": "a calculated one from the Alexandria database"}, "ground_state": {"method": "r²SCAN", "program": "dft", "energy_above_hull_meV_per_atom": 27, "magnetic_order": "none"}, "notes_on_the_results": {"notes": ["The free electrons' plasma energy is 3.32 eV (3.2 along a, 3.4 along b and 3.3 along c). The mean ε₁ first rises through zero at 0.52 eV, but with an ε₂ of 18 that is too damped to count as a plasmon. The lowest zero that is sharp, or has little loss, is the plasmon at 13.69 eV.", "Up to 8 eV, the mean ε₂ of the transitions between bands has a local peak of 41 at 1.9 eV. It is already over 1 at 0.3 eV, the lowest energy that is looked at, so no onset is given. A clear window, in which it stays under 1 just above the plasmon, is looked for only where the plasmon lies under 5 eV.", "At 633 nm, depending on the polarisation, it reflects 66% along a, 56% along b and 60% along c, a contrast of 10 points.", "The absorption of a small sphere of it in water has no strong, clear peak between 0.5 and 5 eV, but rises to 55 μm² per μm³ by 5 eV. The sphere's plasmon needs ε₁ near −3.5 and a small ε₂.", "From 2.43 eV to 3.05 eV, ε₁ is negative for one polarisation and positive for another. But to count as hyperbolic it has to be larger in size than ε₂ in both, and no such range is 0.05 eV wide. Within that stretch it comes nearest at 2.80 eV, where ε is −7.3 + 35i along a, 7.3 + 37i along b and −3.1 + 25i along c."]}, "run_times": {"this_property": ["r²SCAN single point with independent-particle optics (4 atoms, 972 k-points, 70 bands, k·p interpolation between the k-points): 66 s on 4 vCPUs (AMD EPYC)."]}}